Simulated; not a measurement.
{"formula": "RbLi2BiCl6", "space_group": "R-3", "property": "refractive index and optical absorption", "method": {"name": "r²SCAN+rVV10 by independent particles, moved to HSE06's gap, without excitons, local fields, phonons or spin–orbit coupling", "program": "dft", "known_error": "In our tests on 54 crystals with direct gaps over 1.2 eV, it missed the refractive index measured below the gap by 3% on average, while Abbe numbers were about a quarter too high, and absorption near the edge was often only half the measured."}, "notes": ["If p, d or f levels of Bi form a band edge, spin–orbit coupling mixes them, which can shrink the spread between polarisations.", "The onsets share the error of HSE06's gap. In our tests on 56 compounds of Tl, Pb or Bi, HSE06 without spin–orbit coupling missed the measured gap by 0.5 eV on average, and was usually too wide.", "Coordinates of k are in the reciprocal axes of the conventional cell.", "The remaining notes are on the crystal's structure and ground state.", "Without spin–orbit coupling, the gap in r²SCAN+rVV10 of a compound of Pb, Bi or Po can be far wider than the real one, as it is in PbTe and Bi₂Te₃.", "With spin–orbit coupling a gap in r²SCAN+rVV10 is usually too narrow, so it needn't be nearer the real one than the gap without."], "caution": "Some of these results are doubtful; see the notes after them.", "values": {"refractive_index_at_long_wavelengths": 1.76, "electronic_permittivity": 3.11, "refractive_index_at_589_nm": 1.81, "refractive_index_at_589_nm_by_polarisation": {"across c": 1.82, "along c": 1.78}, "birefringence_at_long_wavelengths": 0.041, "birefringence_at_589_nm": 0.046, "abbe_number": 24, "onset_of_direct_absorption_at_1_per_μm_eV": 4.81, "onset_above_band_gap_eV": 0.03, "onset_of_direct_absorption_at_10_per_μm_eV": 4.98, "direct_absorption_at_589_nm_per_μm": 0, "efficiency_of_an_ideal_solar_cell_0.5_μm_thick_by_direct_absorption_percent": 0.0}, "structure": {"cell": {"a": 6.576, "c": 23.436}, "sites": [["Rb", "3a", 0, 0, 0], ["Li", "6c", 0, 0, 0.171], ["Bi", "3b", 0, 0, 0.5], ["Cl", "18f", 0.0018, 0.349, 0.438]], "relaxed_in": "r²SCAN+rVV10", "starting_structure": "a calculated one from the Alexandria database"}, "ground_state": {"method": "r²SCAN+rVV10", "program": "dft", "energy_above_hull_meV_per_atom": 35, "magnetic_order": "none"}, "notes_on_the_results": {"notes": ["Every transition is moved up by 0.54 eV, which makes the least direct gap 4.81 eV, as in HSE06. The band gap in HSE06 is 4.79 eV, and without phonons nothing is absorbed between the two.", "The transition across r²SCAN+rVV10's least direct gap, at the zone-boundary point k = (0, 0, 1.5), is allowed: its Kane energy 2|p|²/m is 1.01 eV, as a mean over polarisations (0.00 across c and 3.0 along c).", "Some polarisation reaches 1 per μm at 4.81 eV, and at 5.15 eV all of them do, a spread of 0.33 eV. By axis, it is first reached at 5.15 eV across c and 4.81 eV along c.", "Up to 12 eV, the mean ε₂, smoothed by 0.1 eV, has peaks of 6.6 at 5.5 eV, 5.3 at 6.5 eV, 4.5 at 7.0 eV and 4.8 at 11.0 eV.", "Spin–orbit coupling, which is left out, narrows the least direct gap by 0.92 eV, and may move the onsets by as much."]}, "run_times": {"this_property": ["HSE06 single point with band energies (10 atoms, 25 k-points, bands at 5 k-points): 14 s on 16 vCPUs (Intel Xeon).", "r²SCAN+rVV10 single point with independent-particle optics (10 atoms, 81 k-points, 88 bands, k·p interpolation between the k-points): 41 s on 4 vCPUs (Intel Xeon).", "r²SCAN+rVV10 single point with independent-particle optics (10 atoms, 81 k-points, 1 k-point for the optics, 26 empty bands): 39 s on 4 vCPUs (Intel Xeon).", "Together these used 9.1 vCPU-minutes."]}}